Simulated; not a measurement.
{"formula": "MnCl2", "space_group": "P-3m1", "property": "electric field gradients and quadrupole couplings", "method": {"name": "r²SCAN+U+rVV10 (U = 1.7 eV on Mn)", "program": "dft", "known_error": "In our tests on 74 crystals, none a known magnet or with a U, 83 quadrupole couplings lay typically 10% from the measured ones, but small ones can be far off, and in four salts with nearly degenerate d orbitals Fe's Mössbauer splittings were mostly 1.6 to 3 times too large."}, "notes": ["The gradients are for atoms at rest. Vzz is the tensor's principal value of largest size. A coupling is the size of eQVzz/h, for the isotope's tabulated quadrupole moment Q (Stone, IAEA, INDC(NDS)-0833, 2021).", "The gradients are those of the magnetic state, whose order, uneven filling of the orbitals or slight distortion can give a site a gradient or an asymmetry that the structure's symmetry forbids. Where it makes a site's atoms differ, the largest is given. An NQR line leaves out the hyperfine field of that order, which would split it.", "The remaining notes are on the crystal's structure and ground state.", "In our tests on five chlorides and bromides, the gap in r²SCAN with a U was up to 1.5 eV too narrow.", "r²SCAN+U+rVV10 can choose the wrong magnetic order, or give one to a crystal that really has none."], "structure": {"cell": {"a": 3.69, "c": 5.805}, "sites": [["Mn", "1a", 0, 0, 0], ["Cl", "2d", "1/3", "2/3", 0.2397]], "relaxed_in": "r²SCAN+U+rVV10 (U = 1.7 eV on Mn)", "starting_structure": "a calculated one from the Alexandria database"}, "values": {"sites": {"Mn": {"Vzz_1e21_V_per_m2": 0.81, "asymmetry": 0.0, "isotope": "55Mn", "quadrupole_coupling_size_MHz": 6.45, "highest_NQR_line_MHz": 1.94}, "Cl": {"Vzz_1e21_V_per_m2": -2.32, "asymmetry": 0.0, "Vzz_axis": "along c", "isotope": "35Cl", "quadrupole_coupling_size_MHz": 4.59, "highest_NQR_line_MHz": 2.29}}}, "ground_state": {"method": "r²SCAN+U+rVV10", "program": "dft", "energy_above_hull_meV_per_atom": 0, "magnetic_order": "antiferromagnetic"}, "notes_on_the_results": {"notes": ["By Löwdin's projections, Cl's p orbital along the axis of Vzz holds 1.89 electrons, and the two across it 1.87 each on average. These counts move charge from anions to cations, so they compare only between sites with like neighbours, and to about 0.03 electron. In our tests an imbalance of under 0.2 electron followed the gradient poorly."]}, "run_times": {"this_property": ["r²SCAN+U+rVV10 single point with electric field gradients (6 atoms, 400 k-points, spin-polarised): 28 s on 4 vCPUs (Intel Xeon).", "r²SCAN+U+rVV10 single point (6 atoms, 400 k-points, spin-polarised): 30 s on 4 vCPUs (Intel Xeon).", "Together these used 3.9 vCPU-minutes."]}}